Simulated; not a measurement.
{"material": "amorphous SiO₂/largely crystalline HfO₂ with an oxide layer of 75% P and 25% Nd", "family": "dipole layers between amorphous silica and largely crystalline hafnia", "design": {"dopant": "P", "codopant": "Nd", "share": 25}, "added_cations_1e14_per_cm2": {"Nd": 1.81, "P": 5.44}, "method": "Learned potentials made this structure. NEP89 quenched the two films, and PET-MAD relaxed them, and then, with every mass set to 25 u, melted the middle of the stack at 5000 K, held it at 3200 K for 4.5 ps, cooled it to 1400 K in 9 ps and then to 100 K, and relaxed it. r²SCAN in our DFT code at 500 eV (PAW, Γ point, dipole correction) then relaxed it for up to 12 steps, towards 0.12 eV/Å. Atoms tagged 0 stayed where the potentials put them, and those tagged 2 moved as one body. The undoped stacks' and crystalline oxides' values were calculated beforehand in our DFT code, with the same PAW files. A threshold shift is the vacuum step of a blank, which is the same stack with a layer of HfO₂, less this stack's. The learned potential is poor for open 4f shells, so it melted La in place of Nd, and only the DFT relaxation tells the two apart. There Nd is trivalent, with its 4f electrons held in the core, so their levels are left out of the gap. In trials with P alone, no chain of bonds joined the silica to the hafnia in 3 of 16 cells. The shift of such a cell is that of two separate faces with the oxide between them, and not of a bonded gate stack.", "check_against_measurements": "This method missed its check: for six elements, differences between mean shifts were 0.32 V off, where 0.25 was allowed and predicting no change gives 0.44. That supports a large change's direction, and not its size. The other quantities are unchecked. No measured shift was compared for Nd. No measured shift was compared for P.", "limits": "There is no silicon channel, gate metal or fixed charge, and the layer was put at the interface by hand. The potentials have no explicit long-range electrostatics. PET-MAD's energies favour large dipoles more than r²SCAN's do, so it probably exaggerates differences between layers. The slab's free faces can set its gap. The melt's height is fixed by an assumed volume for each oxide, which the added thickness mostly repeats.", "note": "This is one small glass. Its step scatters from glass to glass by 0.6 to 1.2 V, depending on the layer, so only the mean of many is a prediction. A state's shares are as our DFT code divides it among the atoms, and another division would give other shares.", "caution": "Some of these results are doubtful; see the notes after them.", "zero_of_the_shifts": "The blank only adds HfO₂ to HfO₂, which should shift nothing, yet its vacuum step lies 0.26 ± 0.05 V from that of the stack with no layer, for an unknown cause. So the zero of these shifts is unsure by about that much, and those from the blank were mostly more negative than the measured ones.", "threshold_shift_of_all_cells_V": {"mean": -0.706, "standard_error": 0.099, "cells": 126, "mean_from_the_stack_with_no_layer": -0.432}, "r2SCAN": {"vacuum_step_hafnia_less_silica_eV": -0.601, "slab_gap_eV": 4.559, "highest_filled_state_shares": {"O": 0.95, "Si": 0.0, "Hf": 0.05, "Nd": 0.0, "P": 0.0}, "lowest_empty_state_shares": {"O": 0.41, "Si": 0.0, "Hf": 0.59, "Nd": 0.0, "P": 0.0}, "threshold_shift_V": -0.827, "largest_force_left_eV_per_angstrom": 0.069, "dopants": {"Nd": {"effective_coordination_number": 5.39, "oxygen_bond_angstrom": 2.425, "share_of_its_oxygens_on_Si": 0.0, "share_of_its_oxygens_on_Hf": 0.45}, "P": {"effective_coordination_number": 3.9, "oxygen_bond_angstrom": 1.537, "share_of_its_oxygens_on_Si": 0.18, "share_of_its_oxygens_on_Hf": 0.45}}, "Si_O_Si_bridges": 46, "oxygens_on_one_Si": 4, "O_O_bonds": 0}, "structure_from_the_learned_potentials": {"cell_angstrom": [10.5, 10.5, 30.0], "elements": "O Si Si Si O O O Si O O O Si Si O Si O Si Si Si O Si O O Si O O O Si Si O O O O O Si O O Si O O Si O O O O Si O O Si O O O O Si O Si O O O Si Si O O Si O O O O O O O O O O O O O O O Hf O O O Hf O O O Hf O O Hf O Hf O O O O Hf O O O Hf O O Hf O O Hf Hf Hf O O O Hf O Hf O O O O O Hf Hf Hf Hf O O O Hf Hf O O Hf O O O Hf Hf Hf O Hf O O O O Nd O O P O O O O O Nd P O O P O P O O O O P O P O O", "tags": "00111100000110111001000110100110001110100111110011010100111110001101111012212111111212121221211121122221122121122121221212122111122212221121222111111111111111111111111111", "positions_angstrom": [[3.377, 3.662, 5.832], [4.443, 4.417, 6.815], [7.249, 6.687, 8.993], [5.049, 2.583, 13.734], [8.318, 7.217, 12.104], [2.152, 7.459, 11.62], [4.053, 10.207, 8.28], [3.452, 9.07, 7.277], [10.32, 10.194, 5.645], [0.429, 7.787, 6.928], [9.6, 4.135, 7.143], [3.731, 9.871, 9.938], [5.445, 1.773, 10.956], [0.727, 4.237, 5.188], [5.034, 5.618, 13.495], [5.031, 3.29, 10.587], [1.178, 8.524, 10.881], [1.226, 7.245, 8.277], [0.24, 4.218, 8.262], [1.773, 9.05, 21.028], [5.361, 7.169, 6.76], [0.87, 9.965, 8.1], [9.397, 2.346, 5.154], [8.71, 8.431, 11.102], [0.748, 1.395, 9.938], [4.699, 8.564, 6.373], [8.742, 1.976, 11.21], [9.644, 3.925, 5.556], [10.428, 0.563, 8.775], [2.165, 9.741, 10.428], [9.033, 0.07, 9.387], [4.219, 6.012, 6.693], [7.773, 5.666, 7.787], [6.551, 6.678, 5.768], [1.433, 2.33, 11.09], [4.431, 6.712, 12.504], [9.913, 3.849, 9.594], [0.819, 9.331, 6.6], [4.524, 4.084, 13.392], [2.749, 7.837, 8.115], [1.814, 3.294, 6.034], [8.3, 7.815, 9.598], [2.031, 1.491, 12.361], [5.897, 1.924, 12.524], [6.611, 5.576, 13.144], [3.669, 7.074, 11.144], [6.019, 4.172, 6.423], [0.948, 5.666, 8.373], [8.076, 0.654, 10.564], [6.649, 1.2, 10.048], [9.992, 1.498, 7.522], [10.247, 8.893, 11.546], [1.41, 1.772, 5.624], [3.813, 4.114, 9.901], [2.364, 9.515, 6.149], [7.235, 5.285, 6.278], [4.33, 8.409, 10.439], [2.485, 3.313, 10.367], [0.571, 7.782, 9.602], [9.456, 3.429, 11.1], [7.558, 5.811, 11.84], [4.112, 3.984, 8.34], [5.928, 7.349, 8.288], [10.37, 1.303, 5.94], [6.822, 5.878, 10.369], [0.36, 3.264, 11.86], [1.483, 3.366, 7.632], [7.855, 9.792, 11.429], [4.269, 0.674, 10.733], [8.563, 4.555, 11.796], [3.692, 5.697, 10.27], [8.346, 4.826, 5.161], [8.787, 0.319, 17.501], [3.449, 5.219, 23.028], [10.448, 10.468, 23.025], [8.848, 1.325, 21.198], [6.947, 7.746, 22.838], [5.005, 3.819, 20.359], [3.557, 6.044, 19.333], [3.457, 7.647, 20.681], [10.416, 9.358, 19.257], [1.658, 1.293, 21.18], [3.439, 0.912, 19.348], [10.449, 3.745, 24.414], [5.045, 9.075, 20.459], [8.697, 2.452, 24.785], [7.122, 4.099, 19.153], [1.698, 1.082, 23.308], [7.088, 1.363, 19.379], [5.197, 7.704, 24.794], [3.449, 3.744, 24.411], [4.715, 9.582, 17.625], [5.2, 1.081, 23.308], [8.683, 3.822, 21.07], [6.994, 6.611, 19.224], [7.132, 9.356, 18.958], [3.447, 2.493, 22.824], [8.795, 0.104, 19.598], [5.219, 1.374, 21.131], [1.702, 4.892, 24.845], [3.448, 10.466, 23.022], [8.698, 6.337, 23.325], [1.697, 2.451, 24.779], [1.757, 3.846, 20.995], [1.719, 5.092, 19.325], [8.698, 10.148, 24.842], [10.449, 5.221, 23.032], [6.86, 7.994, 20.68], [10.447, 9.001, 24.42], [1.635, 10.431, 19.594], [2.779, 8.511, 18.772], [5.198, 2.45, 24.78], [10.441, 2.497, 22.827], [8.689, 5.249, 19.582], [5.199, 4.89, 24.844], [10.437, 7.983, 20.768], [10.439, 7.748, 22.839], [8.696, 7.705, 24.8], [8.763, 6.575, 21.168], [6.947, 2.494, 22.825], [7.562, 2.483, 16.818], [8.698, 1.084, 23.31], [6.873, 2.808, 20.731], [5.2, 6.333, 23.322], [6.95, 3.744, 24.413], [5.865, 2.647, 15.128], [5.238, 6.645, 21.204], [2.642, 3.43, 18.656], [5.395, 0.242, 19.265], [3.448, 9.0, 24.417], [6.95, 5.22, 23.03], [1.699, 10.147, 24.839], [10.475, 2.736, 20.743], [5.197, 10.146, 24.84], [1.696, 7.705, 24.792], [8.7, 4.892, 24.846], [5.445, 5.275, 18.878], [3.363, 2.595, 20.578], [6.948, 8.999, 24.42], [1.624, 6.535, 21.057], [1.698, 6.334, 23.322], [6.949, 10.466, 23.025], [3.446, 7.744, 22.837], [8.629, 9.088, 20.999], [3.395, 8.064, 16.253], [1.432, 2.163, 16.751], [9.96, 7.769, 16.715], [7.818, 0.355, 15.335], [3.277, 9.146, 17.451], [3.838, 1.546, 13.977], [5.291, 1.535, 17.372], [5.241, 6.705, 17.293], [5.524, 4.036, 17.151], [4.512, 6.134, 14.98], [7.72, 8.758, 16.738], [10.234, 6.48, 17.461], [5.838, 8.209, 15.385], [1.675, 0.599, 14.755], [8.518, 1.276, 16.307], [10.384, 4.122, 19.229], [2.26, 1.683, 13.913], [0.136, 1.378, 19.155], [8.969, 5.612, 17.437], [10.351, 6.741, 19.074], [2.231, 10.24, 17.254], [4.808, 7.29, 15.98], [1.921, 3.03, 14.534], [5.988, 2.668, 16.691], [1.062, 5.737, 17.265], [9.784, 2.002, 15.947]]}, "structure_after_r2SCAN": {"cell_angstrom": [10.5, 10.5, 30.0], "elements": "O Si Si Si O O O Si O O O Si Si O Si O Si Si Si O Si O O Si O O O Si Si O O O O O Si O O Si O O Si O O O O Si O O Si O O O O Si O Si O O O Si Si O O Si O O O O O O O O O O O O O O O Hf O O O Hf O O O Hf O O Hf O Hf O O O O Hf O O O Hf O O Hf O O Hf Hf Hf O O O Hf O Hf O O O O O Hf Hf Hf Hf O O O Hf Hf O O Hf O O O Hf Hf Hf O Hf O O O O Nd O O P O O O O O Nd P O O P O P O O O O P O P O O", "tags": "00111100000110111001000110100110001110100111110011010100111110001101111012212111111212121221211121122221122121122121221212122111122212221121222111111111111111111111111111", "positions_angstrom": [[3.377, 3.662, 5.832], [4.443, 4.417, 6.815], [7.252, 6.686, 8.986], [5.198, 2.378, 13.634], [8.304, 7.205, 12.096], [2.154, 7.421, 11.633], [4.053, 10.207, 8.28], [3.452, 9.07, 7.277], [10.32, 10.194, 5.645], [0.429, 7.787, 6.928], [9.6, 4.135, 7.143], [3.752, 9.812, 9.944], [5.502, 1.713, 10.86], [0.727, 4.237, 5.188], [5.094, 5.402, 13.423], [5.059, 3.231, 10.538], [1.19, 8.495, 10.897], [1.226, 7.245, 8.277], [0.24, 4.218, 8.262], [2.233, 8.64, 20.82], [5.361, 7.169, 6.76], [0.87, 9.965, 8.1], [9.397, 2.346, 5.154], [8.71, 8.424, 11.103], [0.763, 1.363, 9.936], [4.699, 8.564, 6.373], [8.741, 1.962, 11.176], [9.644, 3.925, 5.556], [10.428, 0.563, 8.775], [2.185, 9.697, 10.42], [9.053, 0.03, 9.38], [4.219, 6.012, 6.693], [7.773, 5.666, 7.787], [6.551, 6.678, 5.768], [1.471, 2.27, 11.096], [4.405, 6.547, 12.537], [9.955, 3.806, 9.592], [0.819, 9.331, 6.6], [4.615, 3.862, 13.307], [2.749, 7.837, 8.115], [1.814, 3.294, 6.034], [8.297, 7.815, 9.594], [2.103, 1.395, 12.31], [6.057, 1.813, 12.389], [6.656, 5.433, 13.048], [3.669, 7.007, 11.185], [6.019, 4.172, 6.423], [0.948, 5.666, 8.373], [8.084, 0.634, 10.532], [6.688, 1.16, 9.915], [9.992, 1.498, 7.522], [10.252, 8.866, 11.551], [1.41, 1.772, 5.624], [3.826, 4.073, 9.903], [2.364, 9.515, 6.149], [7.235, 5.285, 6.278], [4.338, 8.347, 10.475], [2.508, 3.263, 10.365], [0.579, 7.767, 9.609], [9.506, 3.387, 11.096], [7.608, 5.772, 11.794], [4.112, 3.984, 8.34], [5.928, 7.349, 8.288], [10.37, 1.303, 5.94], [6.85, 5.845, 10.34], [0.393, 3.187, 11.874], [1.483, 3.366, 7.632], [7.858, 9.788, 11.42], [4.326, 0.609, 10.713], [8.672, 4.574, 11.75], [3.687, 5.65, 10.277], [8.346, 4.826, 5.161], [9.158, -0.005, 17.24], [3.916, 4.786, 22.778], [10.915, 10.035, 22.775], [9.356, 0.888, 20.942], [7.415, 7.314, 22.588], [5.426, 3.431, 20.148], [3.964, 5.674, 19.089], [3.897, 7.261, 20.439], [10.885, 8.978, 19.04], [2.087, 0.9, 20.946], [3.892, 0.511, 19.177], [10.916, 3.312, 24.164], [5.508, 8.668, 20.226], [9.164, 2.019, 24.535], [7.529, 3.74, 18.964], [2.166, 0.649, 23.057], [7.546, 0.984, 19.162], [5.665, 7.271, 24.543], [3.916, 3.311, 24.16], [5.145, 9.314, 17.368], [5.668, 0.648, 23.058], [9.143, 3.4, 20.821], [7.508, 6.251, 18.973], [7.572, 8.975, 18.691], [3.914, 2.06, 22.574], [9.245, -0.299, 19.335], [5.685, 0.98, 20.9], [2.17, 4.459, 24.594], [3.916, 10.033, 22.772], [9.166, 5.904, 23.075], [2.165, 2.018, 24.528], [2.212, 3.461, 20.746], [2.153, 4.706, 19.054], [9.166, 9.715, 24.591], [10.917, 4.788, 22.782], [7.33, 7.603, 20.431], [10.915, 8.568, 24.17], [2.096, 10.034, 19.402], [3.252, 8.208, 18.565], [5.666, 2.017, 24.53], [10.908, 2.064, 22.576], [9.139, 4.84, 19.342], [5.666, 4.458, 24.593], [10.882, 7.575, 20.53], [10.907, 7.315, 22.589], [9.163, 7.272, 24.55], [9.23, 6.156, 20.942], [7.414, 2.062, 22.575], [7.887, 2.166, 16.568], [9.165, 0.652, 23.06], [7.303, 2.424, 20.502], [5.668, 5.9, 23.071], [7.417, 3.311, 24.163], [6.068, 2.377, 14.986], [5.71, 6.202, 20.897], [3.026, 3.019, 18.392], [5.849, -0.132, 19.06], [3.916, 8.567, 24.167], [7.418, 4.787, 22.78], [2.167, 9.714, 24.588], [10.929, 2.337, 20.5], [5.665, 9.714, 24.589], [2.163, 7.272, 24.542], [9.168, 4.46, 24.595], [5.895, 4.982, 18.752], [3.805, 2.214, 20.346], [7.416, 8.566, 24.169], [2.054, 6.131, 20.784], [2.166, 5.901, 23.072], [7.417, 10.034, 22.775], [3.914, 7.312, 22.586], [9.072, 8.686, 20.739], [3.778, 7.795, 16.071], [1.669, 1.756, 16.695], [10.205, 7.382, 16.492], [8.121, 0.036, 15.108], [3.705, 8.875, 17.247], [4.015, 1.293, 13.805], [5.641, 1.294, 17.266], [5.656, 6.481, 17.188], [5.93, 3.79, 16.989], [4.745, 5.8, 14.968], [8.088, 8.472, 16.454], [10.594, 6.106, 17.222], [6.212, 7.83, 15.165], [1.881, 0.305, 14.615], [8.844, 0.963, 16.061], [10.84, 3.719, 18.977], [2.44, 1.454, 13.855], [0.609, 1.002, 18.87], [9.418, 5.13, 17.196], [10.694, 6.379, 18.826], [2.638, 9.95, 17.07], [5.18, 6.991, 15.862], [2.159, 2.761, 14.564], [6.319, 2.402, 16.536], [1.474, 5.471, 17.029], [10.09, 1.701, 15.691]]}, "notes_on_the_results": {"known_limit": "Where our DFT code holds a lanthanide's 4f shell in the core, it uses pslibrary's PAW files with an added f projector. That projector was set by agreement with VASP, so a repeat in VASP isn't wholly independent. "}, "run_times": ["melt and quench of 2 cells with the learned potential PET-MAD, 64 runs (170 atoms): 2,519 to 5,143 s each on 4 vCPUs (AMD EPYC, Intel Xeon).", "r²SCAN relaxation in our DFT code, 127 runs (170 atoms): 147 to 1,183 s each on 16 vCPUs (AMD EPYC, Intel Xeon).", "HSE06 single point in our DFT code, 4 runs (170 atoms): 701 to 963 s each on 16 vCPUs (Intel Xeon).", "r²SCAN relaxation in our DFT code (170 atoms): 905 s on 16 vCPUs (Intel Xeon)."]}